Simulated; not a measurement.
{"formula": "Nd2WO6", "space_group": "P2_12_12_1", "property": "electric field gradients and quadrupole couplings", "method": {"name": "r²SCAN", "program": "our DFT code", "known_error": "In our tests on 74 crystals, 83 quadrupole couplings of various elements lay typically 10% from the measured ones, and within 25% four times in five, though small ones can be far off."}, "notes": ["The gradients are for atoms at rest. Vzz is the tensor's principal value of largest size. A coupling is the size of eQVzz/h, for the isotope's tabulated quadrupole moment Q (Stone, IAEA, INDC(NDS)-0833, 2021). A site's number counts its element's sites in the structure's order.", "Spin–orbit coupling is left out, which can move the gradients at and beside W. In our tests it moved some heavy elements' by next to nothing, and Bi's in Bi₂Se₃ by over half.", "We haven't compared a gradient at W with measurement, so the known error doesn't cover it.", "Any hyperfine field from the 4f moments of Nd is left out.", "The remaining notes are on the crystal's structure and ground state.", "Nd is calculated as trivalent, with its 4f electrons held in the core, so their moment and levels are left out. Its PAW file is pslibrary's, regenerated with an added f projector that was set by agreement with VASP.", "The gap in r²SCAN is usually too narrow, but the 4f levels that are left out, above all Pr's and Tb's, can really lie inside a wide gap, and make the real one narrower still.", "The ground state's values with spin–orbit coupling are our DFT code's without it, plus the changes that VASP finds in r²SCAN, since our DFT code can't add it with our PAW files that hold 4f electrons in the core."], "caution": "Some of these results are doubtful; see the notes after them.", "structure": {"cell": {"a": 5.394, "b": 9.315, "c": 10.202}, "sites": [["Nd", "4a", 0.0253, 0.104, 0.4626], ["Nd", "4a", 0.0301, 0.2191, 0.8693], ["W", "4a", 0.0423, 0.4957, 0.3513], ["O", "4a", 0.066, 0.8505, 0.0244], ["O", "4a", 0.1708, 0.9504, 0.2848], ["O", "4a", 0.1842, 0.636, 0.241], ["O", "4a", 0.1939, 0.6355, 0.8219], ["O", "4a", 0.2195, 0.1098, 0.0642], ["O", "4a", 0.2476, 0.4102, 0.9897]], "relaxed_in": "r²SCAN", "starting_structure": "a calculated one from the Materials Project"}, "values": {"sites": {"Nd1": {"Vzz_1e21_V_per_m2": null}, "Nd2": {"Vzz_1e21_V_per_m2": null}, "W": {"Vzz_1e21_V_per_m2": 13.6, "asymmetry": 0.66}, "O1": {"Vzz_1e21_V_per_m2": -2.71, "asymmetry": 0.68, "Vzz_axis": "at 89° to its shortest bond (to W)", "isotope": "17O", "quadrupole_coupling_size_MHz": 1.68, "highest_NQR_line_MHz": 0.468}, "O2": {"Vzz_1e21_V_per_m2": -0.88, "asymmetry": 0.76, "Vzz_axis": "at 50° to its shortest bond (to W)", "isotope": "17O", "quadrupole_coupling_size_MHz": 0.542, "highest_NQR_line_MHz": 0.149}, "O3": {"Vzz_1e21_V_per_m2": 1.16, "asymmetry": 0.61, "Vzz_axis": "at 86° to its shortest bond (to W)", "isotope": "17O", "quadrupole_coupling_size_MHz": 0.715, "highest_NQR_line_MHz": 0.202}, "O4": {"Vzz_1e21_V_per_m2": -3.44, "asymmetry": 0.51, "Vzz_axis": "at 78° to its shortest bond (to W)", "isotope": "17O", "quadrupole_coupling_size_MHz": 2.13, "highest_NQR_line_MHz": 0.611}, "O5": {"Vzz_1e21_V_per_m2": 2.03, "asymmetry": 0.62, "Vzz_axis": "towards a neighbouring W", "isotope": "17O", "quadrupole_coupling_size_MHz": 1.26, "highest_NQR_line_MHz": 0.354}, "O6": {"Vzz_1e21_V_per_m2": 1.82, "asymmetry": 0.62, "Vzz_axis": "at 13° to its shortest bond (to W)", "isotope": "17O", "quadrupole_coupling_size_MHz": 1.13, "highest_NQR_line_MHz": 0.317}}}, "ground_state": {"method": "r²SCAN", "program": "our DFT code", "energy_above_hull_meV_per_atom": 0, "magnetic_order_without_4f_moments": "none"}, "notes_on_the_results": {"notes": ["In 10²¹ V/m², Vzz comes out as +11.6 (asymmetry 0.79) at Nd1 and −8.35 (asymmetry 0.93) at Nd2. That isn't given as a value, since the 4f electrons are frozen as a round shell, which leaves out their own gradient.", "By Löwdin's projections, O1's p orbital along the axis of Vzz holds 1.68 electrons, and the two across it 1.65 each on average; O4's p orbital along the axis of Vzz holds 1.71 electrons, and the two across it 1.62 each on average; O5's p orbital along the axis of Vzz holds 1.62 electrons, and the two across it 1.68 each on average. These counts move charge from anions to cations, so they compare only between sites with like neighbours, and to about 0.03 electron. In our tests an imbalance of under 0.2 electron followed the gradient poorly.", "Where the asymmetry is near 1, Vzz's sign and axis say little."]}, "run_times": {"this_property": ["Our DFT code, r²SCAN single point with electric field gradients (36 atoms, 90 k-points): 29 s on 16 vCPUs (AMD EPYC).", "Our DFT code, r²SCAN single point (36 atoms, 90 k-points): 41 s on 16 vCPUs (AMD EPYC).", "Together these used 19 vCPU-minutes."]}}